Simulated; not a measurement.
{"formula": "La2Au15Sn2", "space_group": "R-3m", "property": "electric field gradients and quadrupole couplings", "method": {"name": "r²SCAN", "program": "dft", "known_error": "These runs use's own PAW data, which differ from the ground state's."}, "notes": ["The gradients are for atoms at rest. Vzz is the tensor's principal value of largest size. A coupling is the size of eQVzz/h, for the isotope's tabulated quadrupole moment Q (Stone, IAEA, INDC(NDS)-0833, 2021). A site's number counts its element's sites in the structure's order.", "Spin–orbit coupling is left out, which can move the gradients at and beside Au and Sn. In our tests it moved some heavy elements' by next to nothing, and Bi's in Bi₂Se₃ by over half."], "caution": "Some of these results are doubtful; see the notes after them.", "values": {"sites": {"La": {"Vzz_1e21_V_per_m2": 4.63, "asymmetry": 0.0, "isotope": "139La", "quadrupole_coupling_size_MHz": 23.0, "highest_NQR_line_MHz": 4.94}, "Au1": {"Vzz_1e21_V_per_m2": 11.6, "asymmetry": 0.78, "Vzz_axis": "at 84° to its shortest bond (to Au)", "isotope": "197Au", "quadrupole_coupling_size_MHz": 153, "highest_NQR_line_MHz": 83.8}, "Au2": {"Vzz_1e21_V_per_m2": -21.9, "asymmetry": 0.22, "Vzz_axis": "at 26° to its shortest bond (to Au)", "isotope": "197Au", "quadrupole_coupling_size_MHz": 290, "highest_NQR_line_MHz": 146}, "Au3": {"Vzz_1e21_V_per_m2": -17.5, "asymmetry": 0.49, "Vzz_axis": "at right angles to c", "isotope": "197Au", "quadrupole_coupling_size_MHz": 232, "highest_NQR_line_MHz": 121}, "Sn": {"Vzz_1e21_V_per_m2": -18.7, "asymmetry": 0.0}}}, "structure": {"cell": {"a": 9.741, "c": 14.162}, "sites": [["La", "6c", 0, 0, 0.3469], ["Au", "9d", 0.5, 0, 0.5], ["Au", "18f", 0.3186, 0, 0], ["Au", "18h", 0.1608, 0.8392, 0.4888], ["Sn", "6c", 0, 0, 0.1007]], "relaxed_in": "r²SCAN", "starting_structure": "a calculated one from the Alexandria database"}, "ground_state": {"method": "r²SCAN", "program": "dft", "energy_above_hull_meV_per_atom": 53, "magnetic_order": "none"}, "notes_on_the_results": {"notes": ["By Löwdin's projections in the DFT code, Au1's d orbitals hold 9.70 electrons, and dxy + dx²−y² − (dxz + dyz)/2 − dz² is +0.02, with z along the axis of Vzz; Au2's d orbitals hold 9.73 electrons, and dxy + dx²−y² − (dxz + dyz)/2 − dz² is +0.01, with z along the axis of Vzz; Au3's d orbitals hold 9.71 electrons, and dxy + dx²−y² − (dxz + dyz)/2 − dz² is +0.01, with z along the axis of Vzz. These counts move charge from anions to cations, so they compare only between sites with like neighbours, and to about 0.03 electron. A positive imbalance makes Vzz more positive, but uneven p orbitals, which aren't counted, often outweigh it.", "The gradient at Au1, Au2 and Au3 is less sure than the known error says. Those of linear gold(I) were 11 to 38% too small, and those of square-planar gold(III) up to 1.9 mm/s off, most of all where the measured one is near zero.", "At La and Sn, a coarser mesh of k-points may change the gradient by up to a quarter, or by 0.04 × 10²¹ V/m² where it is small."]}, "run_times": {"this_property": ["r²SCAN single point with electric field gradients (19 atoms, 9×9×9 k-mesh): 1.9 min on 16 vCPUs (Intel Xeon).", "r²SCAN single point with electric field gradients on a coarser k-mesh as a check (19 atoms, 256 k-points): 34 s on 4 vCPUs (AMD EPYC).", "r²SCAN single point (19 atoms, 256 k-points): 29 s on 16 vCPUs (Intel Xeon).", "Together these used 40 vCPU-minutes."]}}